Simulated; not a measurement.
{"series": "A free film of a compound in the phase monoclinic (P2₁/c) with (010) faces, 6 layers of cations thick, at its crystal's own lattice, with 2 × (NH3 taken up) on each face of the cell", "what_changes": "the compound", "about": "These values are gathered from the members' own records, and the series may have further members that aren't given here. A pair of members is compared in the methods that have both. The methods disagree on it if two put it in opposite orders, each by more than any stated margin, and it's otherwise too close to tell if one is within that margin. Signs are counted likewise. A percentage is null where the mean size is within the margin. Agreement between methods doesn't show that they're right.", "quantities": [{"quantity": "the mean surface energy of its two faces, against free NH3 at 0 K, in J/m²", "methods_and_checks": ["Single points, in VASP unless another code is named, on r²SCAN+rVV10 structures that the learned potential PET-MAD searched, at 0 K with static nuclei. One-shot HSE06 is HSE06's energy and levels on r²SCAN+rVV10's orbitals, without self-consistency. r²SCAN+rVV10's adsorption energies of water, with no vibrations, against 10 heats measured on oxides' powders: 39% off on average (our mark is 25%), and 10 are too large in size; the changes between them are 59% off (mark 50%), and 26 of 33 go the right way. This missed our marks. r²SCAN+rVV10's adsorption energies of water and ammonia, with no vibrations, against 6 from thermal desorption off single faces of TiO2 and MgO: 24% off on average (our mark is 25%), and 5 are too large in size; the changes between them are 40% off (mark 50%), and 6 of 6 go the right way. This met our marks. r²SCAN+rVV10's surface energies with water, against 7 measured on powders: 62% off on average (our mark is 25%), and 0 are too large in size; the changes between them are 92% off (mark 50%), and 13 of 17 go the right way. This missed our marks. A search with twice the effort, from another seed, found a lower form, by over 0.02 J/m², in 3 of 34 films with an ending or moved ions that keep their phase. The largest gain was 0.09 J/m², or 8% of their mean surface energy. The records give the forms so found, but a film with no such start may have missed as much."], "members": [{"member": "HfO2", "r²SCAN+rVV10": 0.741, "r²SCAN": 0.729, "PBEsol": 0.607, "LDA": 0.34, "one-shot HSE06": 0.808, "HSE06": 0.802}, {"member": "ZrO2", "r²SCAN+rVV10": 0.679, "r²SCAN": 0.673, "PBEsol": 0.575, "LDA": 0.326, "one-shot HSE06": 0.764, "HSE06": 0.758}, {"member": "Hf0.5Zr0.5O2", "r²SCAN+rVV10": 0.708, "r²SCAN": 0.699, "PBEsol": 0.59, "LDA": 0.33, "one-shot HSE06": 0.786, "HSE06": 0.779}], "agreement": {"margin": 0.02, "all methods": {"on_each_member's_sign": {"agree": 3, "disagree": 0}, "on_each_pair's_order": {"agree": 0, "disagree": 0, "too_close_to_tell": 3}}, "r²SCAN against r²SCAN+rVV10": {"on_each_member's_sign": {"agree": 3, "disagree": 0}, "on_each_pair's_order": {"agree": 3, "disagree": 0}, "mean_difference": -0.009, "mean_absolute_difference_as_percent_of_the_mean_size": 1.3, "mean_absolute_difference_in_changes_between_members_as_percent_of_their_mean_size": 9.7}, "PBEsol against r²SCAN+rVV10": {"on_each_member's_sign": {"agree": 3, "disagree": 0}, "on_each_pair's_order": {"agree": 1, "disagree": 0, "too_close_to_tell": 2}, "mean_difference": -0.119, "mean_absolute_difference_as_percent_of_the_mean_size": 16.7, "mean_absolute_difference_in_changes_between_members_as_percent_of_their_mean_size": 48.4}, "LDA against r²SCAN+rVV10": {"on_each_member's_sign": {"agree": 3, "disagree": 0}, "on_each_pair's_order": {"agree": 0, "disagree": 0, "too_close_to_tell": 3}, "mean_difference": -0.377, "mean_absolute_difference_as_percent_of_the_mean_size": 53.2, "mean_absolute_difference_in_changes_between_members_as_percent_of_their_mean_size": 77.4}, "one-shot HSE06 against r²SCAN+rVV10": {"on_each_member's_sign": {"agree": 3, "disagree": 0}, "on_each_pair's_order": {"agree": 3, "disagree": 0}, "mean_difference": 0.0767, "mean_absolute_difference_as_percent_of_the_mean_size": 10.8, "mean_absolute_difference_in_changes_between_members_as_percent_of_their_mean_size": 29.0}, "HSE06 against r²SCAN+rVV10": {"on_each_member's_sign": {"agree": 3, "disagree": 0}, "on_each_pair's_order": {"agree": 3, "disagree": 0}, "mean_difference": 0.0703, "mean_absolute_difference_as_percent_of_the_mean_size": 9.9, "mean_absolute_difference_in_changes_between_members_as_percent_of_their_mean_size": 29.0}}}, {"quantity": "the film's energy over the compound's usual crystal, against free NH3 at 0 K, in meV per cation", "methods_and_checks": ["Single points, in VASP unless another code is named, on r²SCAN+rVV10 structures that the learned potential PET-MAD searched, at 0 K with static nuclei. One-shot HSE06 is HSE06's energy and levels on r²SCAN+rVV10's orbitals, without self-consistency. r²SCAN+rVV10's adsorption energies of water, with no vibrations, against 10 heats measured on oxides' powders: 39% off on average (our mark is 25%), and 10 are too large in size; the changes between them are 59% off (mark 50%), and 26 of 33 go the right way. This missed our marks. r²SCAN+rVV10's adsorption energies of water and ammonia, with no vibrations, against 6 from thermal desorption off single faces of TiO2 and MgO: 24% off on average (our mark is 25%), and 5 are too large in size; the changes between them are 40% off (mark 50%), and 6 of 6 go the right way. This met our marks. r²SCAN+rVV10's surface energies with water, against 7 measured on powders: 62% off on average (our mark is 25%), and 0 are too large in size; the changes between them are 92% off (mark 50%), and 13 of 17 go the right way. This missed our marks. A search with twice the effort, from another seed, found a lower form, by over 0.02 J/m², in 3 of 34 films with an ending or moved ions that keep their phase. The largest gain was 0.09 J/m², or 8% of their mean surface energy. The records give the forms so found, but a film with no such start may have missed as much."], "members": [{"member": "HfO2", "r²SCAN+rVV10": 203.1, "r²SCAN": 199.9, "PBEsol": 166.5, "LDA": 93.1, "one-shot HSE06": 221.6, "HSE06": 219.7}, {"member": "ZrO2", "r²SCAN+rVV10": 189.4, "r²SCAN": 187.6, "PBEsol": 160.4, "LDA": 90.9, "one-shot HSE06": 213.1, "HSE06": 211.4}, {"member": "Hf0.5Zr0.5O2", "r²SCAN+rVV10": 195.6, "r²SCAN": 193.2, "PBEsol": 162.9, "LDA": 91.2, "one-shot HSE06": 217.1, "HSE06": 215.3}], "agreement": {"margin": 3.0, "all methods": {"on_each_member's_sign": {"agree": 3, "disagree": 0}, "on_each_pair's_order": {"agree": 0, "disagree": 0, "too_close_to_tell": 3}}, "r²SCAN against r²SCAN+rVV10": {"on_each_member's_sign": {"agree": 3, "disagree": 0}, "on_each_pair's_order": {"agree": 3, "disagree": 0}, "mean_difference": -2.47, "mean_absolute_difference_as_percent_of_the_mean_size": 1.3, "mean_absolute_difference_in_changes_between_members_as_percent_of_their_mean_size": 10.2}, "PBEsol against r²SCAN+rVV10": {"on_each_member's_sign": {"agree": 3, "disagree": 0}, "on_each_pair's_order": {"agree": 2, "disagree": 0, "too_close_to_tell": 1}, "mean_difference": -32.8, "mean_absolute_difference_as_percent_of_the_mean_size": 16.7, "mean_absolute_difference_in_changes_between_members_as_percent_of_their_mean_size": 55.5}, "LDA against r²SCAN+rVV10": {"on_each_member's_sign": {"agree": 3, "disagree": 0}, "on_each_pair's_order": {"agree": 0, "disagree": 0, "too_close_to_tell": 3}, "mean_difference": -104.0, "mean_absolute_difference_as_percent_of_the_mean_size": 53.2, "mean_absolute_difference_in_changes_between_members_as_percent_of_their_mean_size": 83.9}, "one-shot HSE06 against r²SCAN+rVV10": {"on_each_member's_sign": {"agree": 3, "disagree": 0}, "on_each_pair's_order": {"agree": 3, "disagree": 0}, "mean_difference": 21.2, "mean_absolute_difference_as_percent_of_the_mean_size": 10.8, "mean_absolute_difference_in_changes_between_members_as_percent_of_their_mean_size": 38.0}, "HSE06 against r²SCAN+rVV10": {"on_each_member's_sign": {"agree": 3, "disagree": 0}, "on_each_pair's_order": {"agree": 3, "disagree": 0}, "mean_difference": 19.4, "mean_absolute_difference_as_percent_of_the_mean_size": 9.9, "mean_absolute_difference_in_changes_between_members_as_percent_of_their_mean_size": 39.4}}}, {"quantity": "the film's gap, in eV", "methods_and_checks": ["Single points, in VASP unless another code is named, on r²SCAN+rVV10 structures that the learned potential PET-MAD searched, at 0 K with static nuclei. One-shot HSE06 is HSE06's energy and levels on r²SCAN+rVV10's orbitals, without self-consistency. The crystals' ionisation energies in HSE06, one-shot or self-consistent, against 9 from photoemission on oxides and GaN: 7% off on average (our mark is 10%), and 3 are too large in size; the changes between them are 71% off (mark 50%), and 24 of 27 go the right way. This missed our marks. A search with twice the effort, from another seed, found a lower form, by over 0.02 J/m², in 3 of 34 films with an ending or moved ions that keep their phase. The largest gain was 0.09 J/m², or 8% of their mean surface energy. The records give the forms so found, but a film with no such start may have missed as much. With hydrogen on the faces, the levels depend on which of several nearly tied arrangements is lowest. In 33 of our first 94 watered films with several forms, those within 0.1 eV of each other differed by over 0.5 eV in the vacuum's step, and by up to 1.9 eV, or 30% of an ionisation energy. One-shot gaps are wider than self-consistent ones by 10% in TiO2, 32% in CeO2, and within 5% of them in our other compounds that had both."], "members": [{"member": "HfO2", "r²SCAN+rVV10": 3.98, "one-shot HSE06": 4.68, "HSE06": 4.58}, {"member": "ZrO2", "r²SCAN+rVV10": 3.95, "one-shot HSE06": 4.72, "HSE06": 4.59}, {"member": "Hf0.5Zr0.5O2", "r²SCAN+rVV10": 3.92, "one-shot HSE06": 4.63, "HSE06": 4.52}], "agreement": {"margin": 0.05, "all methods": {"on_each_member's_sign": {"agree": 3, "disagree": 0}, "on_each_pair's_order": {"agree": 0, "disagree": 0, "too_close_to_tell": 3}}, "one-shot HSE06 against r²SCAN+rVV10": {"on_each_member's_sign": {"agree": 3, "disagree": 0}, "on_each_pair's_order": {"agree": 0, "disagree": 0, "too_close_to_tell": 3}, "mean_difference": 0.727, "mean_absolute_difference_as_percent_of_the_mean_size": 18.4, "mean_absolute_difference_in_changes_between_members_as_percent_of_their_mean_size": null}, "HSE06 against r²SCAN+rVV10": {"on_each_member's_sign": {"agree": 3, "disagree": 0}, "on_each_pair's_order": {"agree": 1, "disagree": 0, "too_close_to_tell": 2}, "mean_difference": 0.613, "mean_absolute_difference_as_percent_of_the_mean_size": 15.5, "mean_absolute_difference_in_changes_between_members_as_percent_of_their_mean_size": null}}}, {"quantity": "the crystal's ionisation energy through the film's faces, as their mean, in eV", "methods_and_checks": ["Single points, in VASP unless another code is named, on r²SCAN+rVV10 structures that the learned potential PET-MAD searched, at 0 K with static nuclei. One-shot HSE06 is HSE06's energy and levels on r²SCAN+rVV10's orbitals, without self-consistency. The crystals' ionisation energies in HSE06, one-shot or self-consistent, against 9 from photoemission on oxides and GaN: 7% off on average (our mark is 10%), and 3 are too large in size; the changes between them are 71% off (mark 50%), and 24 of 27 go the right way. This missed our marks. A search with twice the effort, from another seed, found a lower form, by over 0.02 J/m², in 3 of 34 films with an ending or moved ions that keep their phase. The largest gain was 0.09 J/m², or 8% of their mean surface energy. The records give the forms so found, but a film with no such start may have missed as much. With hydrogen on the faces, the levels depend on which of several nearly tied arrangements is lowest. In 33 of our first 94 watered films with several forms, those within 0.1 eV of each other differed by over 0.5 eV in the vacuum's step, and by up to 1.9 eV, or 30% of an ionisation energy. One-shot gaps are wider than self-consistent ones by 10% in TiO2, 32% in CeO2, and within 5% of them in our other compounds that had both."], "members": [{"member": "HfO2", "r²SCAN+rVV10": 4.72, "one-shot HSE06": 5.45, "HSE06": 5.37}, {"member": "ZrO2", "r²SCAN+rVV10": 4.82, "one-shot HSE06": 5.55, "HSE06": 5.48}, {"member": "Hf0.5Zr0.5O2", "r²SCAN+rVV10": 4.76, "one-shot HSE06": 5.5, "HSE06": 5.42}], "agreement": {"margin": 0.05, "all methods": {"on_each_member's_sign": {"agree": 3, "disagree": 0}, "on_each_pair's_order": {"agree": 1, "disagree": 0, "too_close_to_tell": 2}}, "one-shot HSE06 against r²SCAN+rVV10": {"on_each_member's_sign": {"agree": 3, "disagree": 0}, "on_each_pair's_order": {"agree": 1, "disagree": 0, "too_close_to_tell": 2}, "mean_difference": 0.733, "mean_absolute_difference_as_percent_of_the_mean_size": 15.4, "mean_absolute_difference_in_changes_between_members_as_percent_of_their_mean_size": 10.0}, "HSE06 against r²SCAN+rVV10": {"on_each_member's_sign": {"agree": 3, "disagree": 0}, "on_each_pair's_order": {"agree": 2, "disagree": 0, "too_close_to_tell": 1}, "mean_difference": 0.657, "mean_absolute_difference_as_percent_of_the_mean_size": 13.8, "mean_absolute_difference_in_changes_between_members_as_percent_of_their_mean_size": 10.0}}}, {"quantity": "the energy of the change from the bare film, against free NH3 at 0 K, in eV for each (NH3 taken up)", "methods_and_checks": ["Single points, in VASP unless another code is named, on r²SCAN+rVV10 structures that the learned potential PET-MAD searched, at 0 K with static nuclei. One-shot HSE06 is HSE06's energy and levels on r²SCAN+rVV10's orbitals, without self-consistency. r²SCAN+rVV10's adsorption energies of water, with no vibrations, against 10 heats measured on oxides' powders: 39% off on average (our mark is 25%), and 10 are too large in size; the changes between them are 59% off (mark 50%), and 26 of 33 go the right way. This missed our marks. r²SCAN+rVV10's adsorption energies of water and ammonia, with no vibrations, against 6 from thermal desorption off single faces of TiO2 and MgO: 24% off on average (our mark is 25%), and 5 are too large in size; the changes between them are 40% off (mark 50%), and 6 of 6 go the right way. This met our marks. r²SCAN+rVV10's surface energies with water, against 7 measured on powders: 62% off on average (our mark is 25%), and 0 are too large in size; the changes between them are 92% off (mark 50%), and 13 of 17 go the right way. This missed our marks. A search with twice the effort, from another seed, found a lower form, by over 0.02 J/m², in 3 of 34 films with an ending or moved ions that keep their phase. The largest gain was 0.09 J/m², or 8% of their mean surface energy. The records give the forms so found, but a film with no such start may have missed as much."], "members": [{"member": "HfO2", "r²SCAN+rVV10": -0.867, "r²SCAN": -0.686, "PBEsol": -0.716, "LDA": -1.145, "one-shot HSE06": -0.513, "HSE06": -0.518}, {"member": "ZrO2", "r²SCAN+rVV10": -0.772, "r²SCAN": -0.598, "PBEsol": -0.632, "LDA": -1.049, "one-shot HSE06": -0.444, "HSE06": -0.45}, {"member": "Hf0.5Zr0.5O2", "r²SCAN+rVV10": -0.812, "r²SCAN": -0.635, "PBEsol": -0.668, "LDA": -1.092, "one-shot HSE06": -0.472, "HSE06": -0.477}], "agreement": {"margin": 0.03, "all methods": {"on_each_member's_sign": {"agree": 3, "disagree": 0}, "on_each_pair's_order": {"agree": 2, "disagree": 0, "too_close_to_tell": 1}}, "r²SCAN against r²SCAN+rVV10": {"on_each_member's_sign": {"agree": 3, "disagree": 0}, "on_each_pair's_order": {"agree": 3, "disagree": 0}, "mean_difference": 0.177, "mean_absolute_difference_as_percent_of_the_mean_size": 21.7, "mean_absolute_difference_in_changes_between_members_as_percent_of_their_mean_size": 7.4}, "PBEsol against r²SCAN+rVV10": {"on_each_member's_sign": {"agree": 3, "disagree": 0}, "on_each_pair's_order": {"agree": 3, "disagree": 0}, "mean_difference": 0.145, "mean_absolute_difference_as_percent_of_the_mean_size": 17.7, "mean_absolute_difference_in_changes_between_members_as_percent_of_their_mean_size": 11.6}, "LDA against r²SCAN+rVV10": {"on_each_member's_sign": {"agree": 3, "disagree": 0}, "on_each_pair's_order": {"agree": 3, "disagree": 0}, "mean_difference": -0.278, "mean_absolute_difference_as_percent_of_the_mean_size": 34.1, "mean_absolute_difference_in_changes_between_members_as_percent_of_their_mean_size": 3.2}, "one-shot HSE06 against r²SCAN+rVV10": {"on_each_member's_sign": {"agree": 3, "disagree": 0}, "on_each_pair's_order": {"agree": 2, "disagree": 0, "too_close_to_tell": 1}, "mean_difference": 0.341, "mean_absolute_difference_as_percent_of_the_mean_size": 41.7, "mean_absolute_difference_in_changes_between_members_as_percent_of_their_mean_size": 27.4}, "HSE06 against r²SCAN+rVV10": {"on_each_member's_sign": {"agree": 3, "disagree": 0}, "on_each_pair's_order": {"agree": 2, "disagree": 0, "too_close_to_tell": 1}, "mean_difference": 0.335, "mean_absolute_difference_as_percent_of_the_mean_size": 41.0, "mean_absolute_difference_in_changes_between_members_as_percent_of_their_mean_size": 28.4}}}, {"quantity": "the mean surface stress, in N/m", "methods_and_checks": ["Single points, in VASP unless another code is named, on r²SCAN+rVV10 structures that the learned potential PET-MAD searched, at 0 K with static nuclei. One-shot HSE06 is HSE06's energy and levels on r²SCAN+rVV10's orbitals, without self-consistency. It hasn't been checked against measurements. A search with twice the effort, from another seed, found a lower form, by over 0.02 J/m², in 3 of 34 films with an ending or moved ions that keep their phase. The largest gain was 0.09 J/m², or 8% of their mean surface energy. The records give the forms so found, but a film with no such start may have missed as much."], "members": [{"member": "HfO2", "r²SCAN+rVV10": -0.64}, {"member": "ZrO2", "r²SCAN+rVV10": -0.38}, {"member": "Hf0.5Zr0.5O2", "r²SCAN+rVV10": -0.58}]}]}